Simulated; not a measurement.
{"formula": "AgCrO4", "space_group": "Cmcm", "property": "orbital make-up of the electronic states", "method": {"name": "r²SCAN, with Löwdin's projections of the states", "program": "our DFT code", "known_error": "In our tests on 61 crystals, our DFT code and VASP agreed within 0.05 eV on a centre and 1 point on a share nine times in ten, but another choice of orbitals often changes a share by 10 to 60% of itself, and typically moves a centre by 0.1 eV, or by 0.3 for an early metal's d and 0.7 for a metal's p."}, "notes": ["Our DFT code projects the states on free atoms' orbitals, made orthogonal by Löwdin's method, and our own script averages over energy, so counts and shares are approximate.", "A shell's centre is the mean energy of the middle 80% of its filled states, over all its element's atoms, and its marks are the means around their 10% and 90% points. Its count includes its share of the bonds, so a formally empty shell has one too.", "What a shell has below the lowest energy that is counted, as in the 2s bands of N, O and F, is left out, so its count can be short.", "Energies are from the Fermi level, and states are counted down to −12 eV. A shell may have gaps between its marks, so its centre is a mean and needn't be a level. Weight in a distant band can pull a mark far out, and the centre too.", "Densities of states are of both spins, and are converged to about 5%, except beside narrow peaks and in dips. Those at the Fermi level are averaged over about 0.1 eV, so beside a steep edge they take in its tail.", "The rest of the states lies in shells that aren't named, such as most elements' outer s, or in no orbital, as between the atoms. Most metals' empty p shells aren't projected on, so their neighbours' counts and shares take in part of that weight.", "The remaining notes are on the crystal's structure and ground state.", "Without a U, r²SCAN can turn an insulating oxide or halide with moments into a metal.", "r²SCAN can give a metal moments that are too large, or that the real one lacks, and can choose the wrong order."], "values": {"filled_shells": {"Ag 4d": {"electrons_per_atom": 9.3, "centre_eV": -3.13, "lower_mark_eV": -5.4, "upper_mark_eV": -1.0}, "Cr 3d": {"electrons_per_atom": 3.9, "centre_eV": -4.43, "lower_mark_eV": -5.7, "upper_mark_eV": -2.1}, "O 2p": {"electrons_per_atom": 4.7, "centre_eV": -3.28, "lower_mark_eV": -5.5, "upper_mark_eV": -1.0}}, "states_at_the_fermi_level_per_eV_per_atom": 0.069, "mean_states_per_eV_per_atom_in_ranges_from_the_fermi_level": {"−1.5 to 0 eV": 0.56, "−0.3 to 0 eV": 0.18, "0 to 0.3 eV": 0.29, "0 to 1.5 eV": 0.11}, "shares_at_the_fermi_level_percent": {"O 2p": 50, "Ag 4d": 37, "Cr 3d": 9, "the rest": 4}, "states_at_the_fermi_level_per_eV_per_atom_of_its_element": {"Ag 4d": 0.15, "Cr 3d": 0.038, "O 2p": 0.051}}, "structure": {"cell": {"a": 5.709, "b": 8.33, "c": 7.055}, "sites": [["Ag", "4a", 0, 0, 0], ["Cr", "4c", 0, 0.3509, 0.25], ["O", "8f", 0, 0.2419, 0.0561], ["O", "8g", 0.2381, 0.4646, 0.25]], "relaxed_in": "r²SCAN", "starting_structure": "a calculated one from the Materials Project"}, "ground_state": {"method": "r²SCAN", "program": "our DFT code", "energy_above_hull_meV_per_atom": 53, "magnetic_order": "antiferromagnetic"}, "notes_on_the_results": {"notes": ["Within 1.5 eV of the Fermi level the density of states, per eV and atom and averaged over about 0.1 eV, is highest (1.13) at −1.20 eV. It stays above half of that from −1.38 to −1.07 eV. Within 1.5 eV of the Fermi level it is lowest (0.000) at +1.20 eV."]}, "run_times": {"this_property": ["Our DFT code, r²SCAN single point with density of states (24 atoms, 150 k-points, 960-point k-mesh for the density of states, spin-polarised): 1.9 min on 16 vCPUs (AMD EPYC)."]}}